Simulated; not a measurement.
{"formula": "CrW2O6", "space_group": "P3", "property": "orbital make-up of the electronic states", "method": {"name": "r²SCAN+U (U = 1 eV on Cr and 3 eV on W), with Löwdin's projections of the states", "program": "our DFT code", "known_error": "In our tests on eleven compounds of Cr to Ni, VASP's U, which acts on other orbitals than our DFT code's, gave the d states 1 to 9 points more of the valence edge, in one made the lowest empty state another band's, and moved the d states' centre up by up to 0.4 eV and the anion's p down by up to 0.6 in the five where those were compared, while another choice of orbitals often changes a share by 10 to 60% of itself."}, "notes": ["Our DFT code projects the states on free atoms' orbitals, made orthogonal by Löwdin's method, and our own script averages over energy, so counts and shares are approximate.", "A shell's centre is the mean energy of the middle 80% of its filled states, over all its element's atoms, and its marks are the means around their 10% and 90% points. Its count includes its share of the bonds, so a formally empty shell has one too.", "What a shell has below the lowest energy that is counted, as in the 2s bands of N, O and F, is left out, so its count can be short.", "Energies are from the valence-band top, and states are counted down to −12 eV. A shell may have gaps between its marks, so its centre is a mean and needn't be a level. Weight in a distant band can pull a mark far out, and the centre too.", "The U lowers the filled states of the shell that it acts on and raises the empty ones, so these figures depend on its size.", "The shares of the highest filled and the lowest empty state are means over any states that are degenerate with them. Those within 0.3 eV can differ, since a flatter band nearby can outweigh that state.", "The rest of the states lies in shells that aren't named, such as most elements' outer s, or in no orbital, as between the atoms. Most metals' empty p shells aren't projected on, so their neighbours' counts and shares take in part of that weight.", "These states are calculated without spin–orbit coupling, which would split W 5d.", "The remaining notes are on the crystal's structure and ground state.", "The gap in r²SCAN+U may be too narrow, but a U on Mo or W can also open a gap in a crystal that is really a metal.", "The magnetic orders were compared without spin–orbit coupling, which is strong on W, and can change which is lowest.", "r²SCAN+U can choose the wrong magnetic order, or give one to a crystal that really has none.", "With a U, an order of the d orbitals can distort a crystal far more than it really does."], "caution": "The crystal's structure or ground state is in some doubt; see the notes after the results.", "values": {"filled_shells": {"Cr 3d": {"electrons_per_atom": 4.1, "centre_eV": -3.44, "lower_mark_eV": -6.9, "upper_mark_eV": -1.4}, "W 5d": {"electrons_per_atom": 3.4, "centre_eV": -4.86, "lower_mark_eV": -7.9, "upper_mark_eV": -0.7}, "O 2p": {"electrons_per_atom": 4.9, "centre_eV": -5.11, "lower_mark_eV": -7.6, "upper_mark_eV": -2.8}}, "shares_within_0.3_eV_of_the_valence_band_top_percent": {"W 5d": 50, "O 2p": 38, "Cr 3d": 8, "the rest": 4}, "shares_within_0.3_eV_of_the_conduction_band_bottom_percent": {"W 5d": 66, "O 2p": 20, "Cr 3d": 10, "the rest": 4}, "shares_of_the_highest_filled_state_percent": {"W 5d": 50, "O 2p": 39, "Cr 3d": 6, "the rest": 4}, "shares_of_the_lowest_empty_state_percent": {"W 5d": 67, "O 2p": 17, "Cr 3d": 12, "the rest": 4}, "other_spins_edge_below_the_valence_band_top_eV": 2.61, "other_spins_edge_above_the_conduction_band_bottom_eV": 0.79, "top_and_bottom_have_opposite_spins": false}, "structure": {"cell": {"a": 8.665, "c": 4.52}, "sites": [["Cr", "1a", 0, 0, 0], ["Cr", "1b", "1/3", "2/3", 0.0034], ["Cr", "1c", "2/3", "1/3", 0.4957], ["W", "3d", 0.0229, 0.3389, 0.495], ["W", "3d", 0.3546, 0.3304, 0.9927], ["O", "3d", 0.0911, 0.8641, 0.7638], ["O", "3d", 0.11, 0.551, 0.77], ["O", "3d", 0.2061, 0.7621, 0.2341], ["O", "3d", 0.2263, 0.0993, 0.2227], ["O", "3d", 0.4458, 0.2122, 0.7241], ["O", "3d", 0.5499, 0.4415, 0.2587]], "relaxed_in": "r²SCAN+U (U = 1 eV on Cr and 3 eV on W)", "starting_structure": "a calculated one from the Alexandria database"}, "ground_state": {"method": "r²SCAN+U", "program": "our DFT code", "energy_above_hull_meV_per_atom": 40, "magnetic_order": "ferromagnetic", "kind_of_order_is_decided_in_this_method": false}, "notes_on_the_results": {"notes": ["The remaining notes are on the crystal's structure and ground state.", "The crystal's relaxation began in space group P321 with 27 atoms in the primitive cell, and didn't keep that symmetry.", "The magnetic order is undecided, since the lowest states are too close to rank with confidence.", "The electrons with a U may settle in several states, and this is the lowest that a search found in this cell."]}, "run_times": {"this_property": ["Our DFT code, r²SCAN+U single point with density of states (54 atoms, 4×4×4 k-mesh, 384-point k-mesh for the density of states, spin-polarised): 20 min on 16 vCPUs (AMD EPYC)."]}}